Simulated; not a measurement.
{"formula": "LaZr3N4", "space_group": "P6_3/mmc", "property": "band gap", "method": {"name": "HSE06, without phonons or spin–orbit coupling", "program": "dft", "known_error": "In our tests HSE06 closed several narrow gaps, of up to 0.3 eV, and an optical one of 0.75 eV. A zero can also be false where the real crystal has a lower symmetry."}, "notes": ["The calculation keeps the crystal's symmetry, so it could miss a gap that needs orbitals or charges to order, or atoms to pair."], "structure": {"cell": {"a": 3.302, "c": 22.468}, "sites": [["La", "2c", "1/3", "2/3", 0.25], ["Zr", "2a", 0, 0, 0], ["Zr", "4f", "1/3", "2/3", 0.6179], ["N", "4e", 0, 0, 0.1709], ["N", "4f", "1/3", "2/3", 0.058]], "relaxed_in": "r²SCAN", "starting_structure": "a calculated one from the Alexandria database"}, "values": {"band_gap_eV": 0.0}, "ground_state": {"method": "r²SCAN", "program": "dft", "energy_above_hull_meV_per_atom": 21, "band_gap_eV": 0.0, "magnetic_order": "none"}, "run_times": {"this_property": ["HSE06 single point with band energies (16 atoms, 128 k-points, bands at 3 k-points): 48 s on 16 vCPUs (AMD EPYC)."]}}